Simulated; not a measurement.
{"step": "ScCp2Cl* + H* → ScCpCl* + CpH*", "covered_by": "H*, 21 in the cell, or 10.3 a nm²", "abbreviations": {"CpH": "cyclopentadiene, C5H6", "Cp": "cyclopentadienyl, C5H5"}, "face": "Al₃Sc(111)", "about": "Part of a network of reactions for the thermal atomic layer deposition of Al3Sc on itself. The slab was cut from the crystal at rev-vdW-DF2's lattice (a = 4.094 Å), and is 7.3 Å thick, with its lowest 50% of atoms held and Al and Sc outermost. In rev-vdW-DF2 it had the lowest surface energy of 9 endings of 5 low-index faces that aren't polar, each in its smallest cell, at chemical potentials midway between those of the film's equilibria with its two neighbouring solids. In rev-vdW-DF2's tests of this slab with Cl, CO and an adatom, a finer k-mesh than the energies' moved an energy of adsorption by up to 0.03 eV (2.3%), a wider cell (where the site was the same) by 0.04 eV (2.8%), and more held layers by 0.11 eV (7.6%), where the percentages are of those energies' mean size.", "method": "Plane-wave PAW DFT in our DFT code. rev-vdW-DF2 made the structures and vibrations, from starts that learned potentials proposed, and r²SCAN+rVV10, optB88-vdW and RPBE are single points on those structures. optB88-vdW is close kin to rev-vdW-DF2, so their agreement shows little. RPBE has no dispersion, so it binds large fragments too weakly, to the slab and to each other. A star marks what is adsorbed. Energies are electronic, with no zero-point energy unless they say so. PET-MAD ran with D3 dispersion. The slab is Al84Sc28, with its lowest 56 atoms held, in a cell of 2.03 nm² by 27.5 Å, with a dipole correction. Its k-mesh is 2×2 shifted for structures and 2×2 shifted for energies, which are extrapolated from a Gaussian smearing of 0.2 eV. Each energy had a search for lower electronic states. rev-vdW-DF2's also tested for a magnet, and the other methods have spin only where it found one. In a bond or a structure the slab's atoms are marked (s) and the layer's (l), and z is from the slab's highest atom under the layer alone. Atoms count as bonded within 1.22 times the sum of their covalent radii plus 0.1 Å, and hollows of different stacking aren't told apart. Wavenumbers are with the slab held still, so by the reduced mass the stretch of a bond to one of its atoms is too low, by up to about half where that atom is much the lighter. The layer is held still too, so the stretch of a heavy atom's bond to one of its light atoms can be several times too low. The layer's copies are spectators, and whatever the equation names is added to them. Every structure has that same count, which stay whole on the slab but are arranged anew, and its energy is taken against the layer alone, as its own search arranged it, which needn't be the lowest way. What is added can squeeze the spectators into the rest of a small cell, which can cost more than on a wide face at this coverage. Only a metal atom that is added, bare or in a complex, may bond to spectators, and not if one of its ligands is their like. Any other bond to one counts as another species, and so as another step. Whether such a layer would form, or last at a process's temperature, isn't tested here. Each reactant and product is at its lowest found, in a cell of its own with the whole layer. But ScCp2Cl* was sought by landing the free molecule, so a lower form may lie behind a barrier. A path may pass through such a form, and the values still count from the given one.", "the_layer_alone_in_rev-vdW-DF2": {"copies_by_their_bonds": {"H to 2 Al and 1 Sc": 21}}, "search": "The learned potential PET-MAD began 64 scans, tried tops in 96 further arrangements of the spectators, and refined the lowest. DFT tried 1 of its lowest paths, and a lower one may exist. Moves between sites, of the spectators too, are taken to be faster than the step.", "known_errors": ["Against 15 barriers of small molecules on Ru, Rh, Ir and NiAl, derived from measurements (three are those of functionals that match molecular beams, one of them RPBE), the mean absolute error was 0.41 eV (46% of the mean size) in rev-vdW-DF2, 0.50 (55%) in r²SCAN+rVV10, 0.35 (39%) in optB88-vdW and 0.16 (18%) in RPBE. On average rev-vdW-DF2 put the 7 from the gas 0.56 eV (77%) too low, the 5 splittings on the surface 0.29 eV (31%) too low and the 3 recombinations 0.28 eV (22%) too high. In rev-vdW-DF2, 29 differences between them of over 0.2 eV (0.87 on average) were 58% off, and 86% had the right sign. So rev-vdW-DF2 missed our pass mark (0.2 eV and 25%, with differences under 50% off and 85% right in sign). RPBE met it. Trends between faces are barely tested. No measured case had a halogen, a precursor or a large ligand, or was on Mo or a silicide.", "In all 26 whole reactions that were checked against tabulated enthalpies (of metal halides, carbonyls and RuO₄), all four methods put the way from the gaseous precursor to the film too far uphill, by a mean 1.6 to 1.9 eV a molecule (47% to 57% of the mean size). Their spread doesn't show this error, and how it's shared among the steps is unknown.", "That check is of clean faces. Among spectators only two values were checked, water's binding among O on Ru and CO's barrier to burning among O on Rh (with 0.44 of a layer, against the measured 0.5), and the mean absolute error was 0.18 eV (20% of the mean size) in rev-vdW-DF2, 0.33 (37%) in r²SCAN+rVV10, 0.18 (21%) in optB88-vdW and 0.27 (30%) in RPBE. These are too few for a pass.", "A lower arrangement may exist. A fragment that is no step's reactant has seldom had such a start.", "Of 161 random states and tops on covered faces, a search twice as long from another seed found one lower by over 0.1 eV for 29 (18%), by 1.12 eV at most, and only a higher one for 25. It found one for 1 of the 2 that had none.", "In 14 random cases with no spin in the narrower cells, VASP's r²SCAN+rVV10 gave the saddles' heights over their two ends within 0.008 eV of this program's on average (1.0% of their mean size), and 0.04 eV at worst."], "outcome": "On the lowest proposed path DFT couldn't converge this step's saddle, so the barrier is only an estimate, which may be too high or too low. The top is no stationary point: DFT relaxed it with its reacting coordinates held where PET-MAD's path was highest, and with springs on any other bond within the adsorbate that was about to part. An earlier saddle, 0.30 eV lower in rev-vdW-DF2, changes how the reactants are bound, and this top is from a further search that began beyond it. ", "top_above_the_reactants_eV": {"clean": {"rev-vdW-DF2": 0.63, "r²SCAN+rVV10": 0.67, "optB88-vdW": 0.79, "RPBE": 1.19}}, "in_rev-vdW-DF2": {"apart": {"ScCp2Cl*": "Cl to 1 Sc; Sc to a spectator's H", "H*": "H to 1 Al and 1 Sc"}, "at_the_top": {"bonds_to_the_slab_Å": {"Sc1–Al(s)": [3.22, 3.23, 3.24], "C8–Sc(s)": [2.54], "Cl22–Sc(s)": [2.64], "H23–Al(s)": [1.96], "H23–Sc(s)": [2.15]}, "own_bonds_Å": {"Sc1–C2": 2.63, "C2–C4": 1.39, "C4–C6": 1.45, "C6–C8": 1.47, "Sc1–C10": 2.72, "C2–C10": 1.43, "C8–C10": 1.41, "Sc1–C12": 2.53, "Sc1–C14": 2.51, "C12–C14": 1.42, "Sc1–C16": 2.5, "C14–C16": 1.42, "Sc1–C18": 2.5, "C16–C18": 1.41, "Sc1–C20": 2.51, "C12–C20": 1.42, "C18–C20": 1.42, "Sc1–Cl22": 2.57, "C6–H23": 1.34}, "bader_charge_e": -0.31, "bader_charges_e": {"Sc1": 1.65, "C2": -0.15, "C4": -0.04, "C6": -0.08, "C8": -0.21, "C10": -0.14, "C12": -0.14, "C14": -0.14, "C16": -0.13, "C18": -0.14, "C20": -0.15, "Cl22": -0.71}, "work_function_eV": {"the_layer_alone": 4.1, "with_it": 3.96}, "wavenumbers_cm-1": "558i 51 63 75 89 94 108 113 128 143 161 183 197 202 213 237 270 278 326 547 566 591 600 620 681 756 765 779 785 798 809 828 832 843 856 873 895 963 985 991 1011 1038 1048 1052 1063 1087 1133 1138 1233 1239 1278 1293 1363 1364 1366 1397 1423 1432 1434 3003 3087 3101 3106 3122 3129 3133 3135 3150 3156", "to_the_nearest_spectators_Å": ["Sc1–H(l) 2.12", "Sc1–H(l) 2.16", "H9–H(l) 2.21"]}}, "notes": ["Some of the clean face's values are from a cell of another width.", "On the clean face, the Sc–C distance is already 2.95 Å in the minimum before the saddle, which is past what counts as a bond. ", "The two faces' tops are bound in unlike ways, so their difference includes a change of path."], "run_times": ["a search for a fragment's layers with the learned potential PET-MAD (160 atoms): 3,886 s on 16 vCPUs (AMD EPYC).", "anneals by molecular dynamics, and relaxations with a learned potential, and not DFT (133 atoms): 41 s on one shared H100.", "relaxations with a learned potential, and not DFT (133 atoms): 2 s on one shared H100.", "rev-vdW-DF2 relaxation of a slab in our DFT code, 5 runs (133 atoms): 80 to 140 s each on 16 vCPUs (AMD EPYC, Intel Xeon).", "rev-vdW-DF2 single point on a slab in our DFT code, with a search for lower electronic states, 4 runs (133 to 156 atoms): 42 to 242 s each on 16 vCPUs (AMD EPYC, Intel Xeon).", "a search for a fragment's poses with the learned potential PET-MAD (134 atoms): 1,449 s on 16 vCPUs (Intel Xeon).", "a search for a step's saddles with the learned potential PET-MAD, 3 runs (135 to 156 atoms): 2,743 to 6,662 s each on 16 vCPUs (AMD EPYC, Intel Xeon).", "a search for a fragment's poses among spectators with the learned potential PET-MAD (155 atoms): 817 s on 16 vCPUs (Intel Xeon).", "rev-vdW-DF2 search for a saddle and its ends in our DFT code, with the learned potential PET-MAD choosing the steps, 2 runs (156 atoms): 1,262 to 3,493 s each on 16 vCPUs (AMD EPYC).", "r²SCAN+rVV10 single point on a slab in our DFT code, with a search for lower electronic states, 2 runs (133 to 156 atoms): 164 to 320 s each on 16 vCPUs (AMD EPYC, Intel Xeon).", "optB88-vdW single point on a slab in our DFT code, with a search for lower electronic states, 2 runs (133 to 156 atoms): 39 to 50 s each on 16 vCPUs (AMD EPYC).", "RPBE single point on a slab in our DFT code, with a search for lower electronic states, 2 runs (133 to 156 atoms): 30 to 35 s each on 16 vCPUs (AMD EPYC).", "rev-vdW-DF2 force constants of an adsorbate by finite differences in our DFT code, 4 runs (156 atoms): 887 to 2,990 s each on 16 vCPUs (AMD EPYC, Intel Xeon)."]}